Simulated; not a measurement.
{"formula": "AgHgVO4", "space_group": "C2", "property": "Seebeck coefficient against doping and temperature", "of": {"carriers": "electrons"}, "method": {"name": "Boltzmann equation at a constant relaxation time, on HSE06's bands with spin–orbit coupling, as our own script fitted them to its levels and r²SCAN's", "program": "The DFT code and BoltzTraP2 26.3.1", "known_error": "In our only tests with gaps over 1 eV in r²SCAN, on three oxides and TiCoSb, whose gaps reach 2.2 eV, it fell short of all 14 measured coefficients, typically by a third."}, "notes": ["BoltzTraP2 interpolated the bands from 265 k-points that symmetry leaves distinct, and misses further points near the edges by about 1 meV.", "Each mass is that of one parabolic band with as many electrons and the same conductivity or Seebeck coefficient.", "The values without an axis are for grains of all orientations side by side. In so low a symmetry the axes are the conductivity's principal ones, which are found anew at each doping and temperature.", "While one sign of carrier conducts, the coefficient depends on how the relaxation time changes with energy, and not on its length. The second set of values has scattering in proportion to the density of states, which in doped crystals missed measurements by more, nearly always falling short, and sometimes had the wrong sign.", "The highest power factor is sought among the dopings of 10¹⁷ to 10²¹ per cm³ that give the coefficient the carriers' own sign, and leave the Fermi level within 0.5 eV of the gap.", "Doping only moves the Fermi level in the static crystal's bands, which is crude at 10²¹ per cm³. Phonon drag and polarons are left out, and whether the crystal can be so doped or so heated isn't calculated.", "The remaining notes are on the crystal's structure and ground state.", "A real form can lie above another if it is made at high pressure or temperature. DFT can also misrank two forms, as r²SCAN puts rutile above anatase, and hcp Co above bcc.", "r²SCAN puts Cu's and Ag's filled d levels too high, so such a compound's gap is typically 0.8 to 1.5 eV too narrow, and can close."], "caution": "The crystal's structure or ground state is in some doubt; see the notes after the results.", "structure": {"cell": {"a": 10.321, "b": 5.438, "c": 7.158, "beta": 98.43}, "sites": [["Ag", "4c", 0.1331, 0, 0.2173], ["Hg", "2a", 0, 0.5253, 0], ["Hg", "2b", 0, 0.4858, 0.5], ["V", "4c", 0.187, 0.9894, 0.7283], ["O", "4c", 0.1355, 0.1364, 0.5239], ["O", "4c", 0.117, 0.1157, 0.9029], ["O", "4c", 0.1379, 0.5419, 0.2328], ["O", "4c", 0.1434, 0.6827, 0.7146]], "relaxed_in": "r²SCAN", "starting_structure": "a measured one from the Crystallography Open Database"}, "values": {"net_doping_per_cm3": [1e+18, 1e+19, 1e+20, 1e+21], "seebeck_coefficient_microvolt_per_K": {"300 K": [-534, -337, -156, -50], "600 K": [-634, -437, -246, -99], "900 K": [-698, -500, -305, -134]}, "seebeck_coefficient_with_scattering_by_density_of_states_microvolt_per_K": {"300 K": [-477, -281, -106, 12], "600 K": [-565, -368, -176, -17], "900 K": [-623, -425, -230, -57]}, "seebeck_coefficient_by_axis_microvolt_per_K": {"best conducting": {"300 K": [-538, -342, -161, -66], "600 K": [-650, -453, -263, -122], "900 K": [-720, -522, -328, -156]}, "second": {"300 K": [-528, -332, -149, -15], "600 K": [-610, -412, -218, -44], "900 K": [-657, -459, -262, -76]}, "third": {"300 K": [-530, -333, -151, -35], "600 K": [-620, -422, -230, -69], "900 K": [-673, -475, -279, -98]}}, "conductivity_over_relaxation_time_1e18_per_ohm_m_s": {"300 K": [0.021, 0.21, 2.0, 14], "600 K": [0.017, 0.17, 1.6, 12], "900 K": [0.013, 0.13, 1.3, 9.6]}, "conductivity_over_relaxation_time_by_axis_1e18_per_ohm_m_s": {"best conducting": {"300 K": [0.032, 0.32, 3.1, 26], "600 K": [0.028, 0.28, 2.8, 23], "900 K": [0.024, 0.24, 2.3, 20]}, "second": {"300 K": [0.019, 0.19, 1.8, 9.2], "600 K": [0.014, 0.14, 1.3, 6.9], "900 K": [0.0092, 0.092, 0.86, 5.1]}, "third": {"300 K": [0.012, 0.12, 1.1, 6.5], "600 K": [0.009, 0.089, 0.84, 5.1], "900 K": [0.0062, 0.062, 0.59, 3.9]}}, "fermi_level_above_the_conduction_band_bottom_eV": {"300 K": [-0.1, -0.03, 0.04, 0.21], "600 K": [-0.25, -0.13, 0.0, 0.17], "900 K": [-0.45, -0.27, -0.08, 0.13]}, "conductivity_mass_in_electron_masses": {"300 K": [1.4, 1.4, 1.4, 2.0], "600 K": [1.6, 1.6, 1.7, 2.4], "900 K": [2.2, 2.2, 2.2, 2.9]}, "seebeck_mass_in_electron_masses": {"300 K": [1.4, 1.4, 1.4, 1.7], "600 K": [1.5, 1.5, 1.5, 1.8], "900 K": [1.6, 1.6, 1.6, 1.7]}, "highest_power_factor_over_relaxation_time_1e10_W_per_m_K2_s": {"300 K": 4.9, "600 K": 13, "900 K": 18}, "doping_at_that_power_factor_per_cm3": {"300 K": 1e+20, "600 K": 4e+20, "900 K": 6e+20}, "seebeck_coefficient_at_that_power_factor_microvolt_per_K": {"300 K": -135, "600 K": -148, "900 K": -167}, "gap_of_these_bands_eV": 2.76}, "ground_state": {"method": "r²SCAN", "program": "dft", "energy_above_hull_meV_per_atom": 28, "magnetic_order": "none"}, "notes_on_the_results": {"notes": ["The bands are r²SCAN's, corrected by a fit to HSE06's own levels at 38 k-points. Near the edges the fit misses a point that is left out of it by about 2 meV, on average.", "The bands have a gap of 2.76 eV, against a gap of 1.64 eV in r²SCAN with spin–orbit coupling.", "Within 0.3 eV of their bottom, the conduction bands have minima at Γ (one valley).", "The remaining notes are on the crystal's structure and ground state.", "The crystal lies 28 meV per atom above another structure of this formula, one from our own calculations in space group P-1."]}, "run_times": {"this_property": ["r²SCAN+SOC single point with band energies, 6 runs (14 atoms, 50 k-points): from 17 s (bands at 67 k-points) to 48 s (bands at 69 k-points) on 16 vCPUs, summing to 3.1 min.", "Gaussian-process model of a hybrid's correction to the bands, 3 runs: 2 to 3 s each on 4 vCPUs (AMD EPYC), summing to 8 s.", "HSE06+SOC single point with band energies, 2 runs (14 atoms, 18 k-points, light settings): 4.2 min (bands at 18 k-points) and 5.0 min (bands at 12 k-points) on 16 vCPUs (Intel Xeon).", "BoltzTraP2, band interpolation and Boltzmann transport (14 atoms, 18 bands, 265 irreducible k-points): 7 s on 4 vCPUs (AMD EPYC).", "BoltzTraP2, band interpolation and search for valleys (14 atoms, 18 bands, 265 irreducible k-points): 3 s on 4 vCPUs (AMD EPYC).", "Together these used 3.3 vCPU-hours."]}}